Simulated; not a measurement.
{"formula": "Sc12Cu5In", "space_group": "Immm", "property": "plasma frequency and Fermi velocity", "method": {"name": "r²SCAN", "program": "The DFT code and BoltzTraP2 26.3.1", "known_error": "In our tests on 28 metals, its plasma frequencies missed the measured ones by 13% in the median and were mostly too high, most of all in the magnets Fe and FeSn, at 1.7 and 2.6 times the measured."}, "notes": ["BoltzTraP2 interpolated the bands from 1728 irreducible k-points. The sums over the Fermi surface are at 300 K, without spin–orbit coupling. The plasma frequency is Drude's, unscreened. All electrons are taken to have one mean free path λ, which isn't calculated. Correlations that make electrons heavier are left out."], "structure": {"cell": {"a": 8.877, "b": 8.93, "c": 9.34}, "sites": [["Sc", "8l", 0, 0.2917, 0.3201], ["Sc", "8m", 0.1991, 0, 0.2253], ["Sc", "8n", 0.1825, 0.2825, 0], ["Cu", "2a", 0, 0, 0], ["Cu", "4e", 0.3623, 0, 0], ["Cu", "4j", 0.5, 0, 0.3716], ["In", "2c", 0.5, 0.5, 0]], "relaxed_in": "r²SCAN", "starting_structure": "a calculated one from the Alexandria database"}, "values": {"plasma_frequency_eV": 1.25, "rms_fermi_velocity_1e5_m_per_s": 1.43, "resistivity_times_mean_free_path_1e-16_ohm_m2": 51.1, "lowest_plasma_frequency_eV": 1.11, "highest_plasma_frequency_eV": 1.38, "resistivity_times_mean_free_path_along_best_axis_1e-16_ohm_m2": 42.7, "resistivity_times_mean_free_path_along_worst_axis_1e-16_ohm_m2": 69.6}, "ground_state": {"method": "r²SCAN", "program": "dft", "energy_above_hull_meV_per_atom": 27, "magnetic_order": "none"}, "notes_on_the_results": {"notes": ["The plasma frequency is 1.38 eV along a, 1.24 along b and 1.11 along c, with a root mean square of 1.25. On their own k-mesh, these sums have 0.59 states per eV and atom at the Fermi level.", "The resistivity times λ is 42.7 × 10⁻¹⁶ Ω m² along a, 47.8 along b and 69.6 along c, with a harmonic mean of 51.1."]}, "run_times": {"this_property": ["r²SCAN single point with band energies, 11 runs (18 atoms, 5×5×5 k-mesh): from 15 s (bands at 38 k-points) to 67 s (bands at 576 k-points) on 16 vCPUs (AMD EPYC), summing to 8.3 min.", "BoltzTraP2, band interpolation and Boltzmann transport, 5 runs (18 atoms, 12 bands): from 4 s (38 irreducible k-points) to 16 s (1,728 irreducible k-points) on 4 vCPUs (Intel Xeon), summing to 35 s.", "Together these used 2.3 vCPU-hours."]}}